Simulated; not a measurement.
{"title": "Ta dissolved in HfN", "series": ["Guests in HfN, between the sites", "Guests in HfN, on the Hf site", "Ta in conducting nitrides, between the sites", "Ta in conducting nitrides, on a metal's site"], "method": "Plane-wave PAW DFT in our DFT code, in a neutral periodic cell of the ideal crystal, of fixed size, at 0 K, with no zero-point energy or spin–orbit coupling. The learned potential PET-OMat-S 1.0 proposed starting structures, and gives none of the values. r²SCAN relaxed them with quicker settings: a 2×2×2 k-mesh, a smearing of 0.2 eV, coarser grids, larger cores for a host's late metals, and plane waves that fade out around 390 eV. r²SCAN's energies are single points at those structures, on a 6×6×6 mesh (interpolated from a coarser one) with that cutoff at 510 eV and a search for lower electronic and magnetic states, and are extrapolated from a smearing of 0.1 eV to none. PBEsol, RPBE and optB86b-vdW gave single points on the coarse mesh, with spin only where r²SCAN has moments and with those structures stretched to each one's own lattice, and take r²SCAN's correction for the mesh. Tantalum has 13 valence electrons.", "definitions": "A solution energy is that of putting one guest atom in the crystal, and is positive where that costs energy. The guest comes from body-centred cubic Ta. A removed host atom goes to a reservoir at either of two limits. Each is where the host meets that pure element (hexagonal close-packed Hf; N₂ gas) or, if that comes first, where the other element's vacancies cost nothing. Each method has its own limits, which are named as in r²SCAN. These are outer bounds, which ignore antisites, the host's other compounds and any that the guest would form. A relaxation volume is by how much the defect would swell a free crystal, from the cell's pressure. The strain energy is roughly what that swelling would take off the solution energy, and hasn't been taken off. A route's highest saddle includes the making of any vacancy, and so is its activation energy in equilibrium, along its easiest direction. Routes and sites that aren't listed aren't compared, and may be lower.", "known_errors": "These solution energies haven't been checked against measurements. Interstitials' barriers in compounds haven't been checked against measurements. In compounds, activation energies were on average 51% off the measured ones, and 9 of 10 were too high. That misses our mark for the values. In tests, a final mesh 1.6 times as dense moved 9 solution energies by 0.03 eV on average (0.9% of their size, and 0.06 eV at most). Cells of twice the size moved 15 solution energies by 0.05 eV on average (1.4% of their size, and 0.19 eV at most). VASP in our DFT code's place moved 9 solution energies by 0.01 eV on average (0.3% of their size, and 0.03 eV at most).", "host": {"name": "HfN", "structure": "rock salt", "space_group": "Fm-3m (225)", "r²SCAN lattice constants, Å": [4.526, 4.526, 4.526], "r²SCAN bulk modulus, GPa": 282, "supercell": "128 sites, at least 12.8 Å from their images", "formation energy, eV per atom": {"r²SCAN": -1.88, "PBEsol": -1.88, "RPBE": -1.46, "optB86b-vdW": -1.88}, "r²SCAN mean Bader charges, e": {"Hf": 2.02, "N": -2.02}, "r²SCAN chemical potentials, in eV from the pure elements'": {"Hf-rich (where N vacancies cost nothing)": {"Hf": -0.43, "N": -3.33}, "N-rich (where Hf vacancies cost nothing)": {"Hf": -1.31, "N": -2.44}}}, "sites": {"on the Hf site": {"solution energy, eV": {"against pure Hf": {"r²SCAN": 1.73, "PBEsol": 1.6, "RPBE": 1.57, "optB86b-vdW": 1.62}, "Hf-rich (where N vacancies cost nothing)": {"r²SCAN": 1.31, "PBEsol": 1.25, "RPBE": 1.2, "optB86b-vdW": 1.31}, "N-rich (where Hf vacancies cost nothing)": {"r²SCAN": 0.42, "PBEsol": -0.65, "RPBE": 0.43, "optB86b-vdW": -0.35}}, "agreement": "r²SCAN, PBEsol, RPBE and optB86b-vdW put its value against pure Hf from 1.57 to 1.73 eV, a spread of 9% of r²SCAN's value.", "in r²SCAN": {"guest's nearest atoms' distances, Å": {"N": [2.28, 2.28, 2.28, 2.28, 2.28, 2.28]}, "guest's Bader charge, e": 1.7, "guest's Bader volume, Å³": 12.5, "guest's moment, μB": 0.0, "relaxation volume, Å³": -2.0, "those distances in the perfect crystal, Å": {"N": [2.26, 2.26, 2.26, 2.26, 2.26, 2.26]}, "guest's distance from the site, Å": 0.0, "largest move of a host atom, Å": 0.03, "strain energy of the fixed cell, eV": 0.0, "atoms around the guest (x y z from it, Å)": "N -2.28 0.00 0.00; N 0.00 0.00 -2.28; N 0.00 -2.28 0.00; N 0.00 0.00 2.28; N 0.00 2.28 0.00; N 2.28 0.00 0.00; Hf -2.24 0.00 -2.24; Hf -2.24 -2.24 0.00; Hf 0.00 -2.24 -2.24; Hf -2.24 2.25 0.00; Hf 0.00 2.24 2.24; Hf -2.24 0.00 2.25; Hf 2.25 2.24 0.00; Hf 0.00 2.25 -2.25; Hf 2.25 0.00 2.25; Hf 0.00 -2.25 2.25; Hf 2.25 0.00 -2.25; Hf 2.25 -2.25 0.00"}}, "added, as an interstitial": {"solution energy, eV": {"r²SCAN": 11.63, "PBEsol": 11.82, "RPBE": 11.1, "optB86b-vdW": 11.54}, "agreement": "r²SCAN, PBEsol, RPBE and optB86b-vdW put it from 11.10 to 11.82 eV, a spread of 6% of r²SCAN's value.", "in r²SCAN": {"form": "The guest lies off the sites, 1.14 Å from the nearest. Empty or shared site: Hf (1.1 Å from the guest). An atom of Hf (2.3 Å from the guest) lies off the sites, 2.06 Å from an atom of N.", "guest's nearest atoms' distances, Å": {"N": [2.04, 2.04, 2.04], "Hf": [2.3, 2.62, 2.62, 2.62]}, "guest's Bader charge, e": 0.66, "guest's Bader volume, Å³": 13.8, "guest's moment, μB": 0.0, "relaxation volume, Å³": 29.2, "atoms around the guest (x y z from it, Å)": "N -1.87 0.57 0.57; N 0.57 -1.87 0.57; N 0.57 0.57 -1.88; Hf 1.33 1.33 1.33; Hf -1.79 -1.79 0.69; Hf -1.79 0.69 -1.79; Hf 0.69 -1.79 -1.79; N -1.67 -1.67 -1.67; Hf -1.51 0.65 2.83; Hf 0.65 -1.51 2.83; Hf -1.51 2.83 0.65; Hf 0.65 2.83 -1.51; Hf 2.83 -1.51 0.65; Hf 2.83 0.65 -1.51; N 0.75 0.75 3.22; N 0.75 3.22 0.75; N 3.22 0.75 0.75", "strain energy of the fixed cell, eV": 0.5}}}, "compared": {"Hf-rich (where N vacancies cost nothing)": {"lowest of these sites": {"r²SCAN": "Hf site", "PBEsol": "Hf site", "RPBE": "Hf site", "optB86b-vdW": "Hf site"}, "each route's highest saddle over the guest on its lowest site, eV": {"as an interstitial": {"r²SCAN": 12.14, "PBEsol": 12.07, "RPBE": 11.51, "optB86b-vdW": 11.79}, "by Hf vacancies": {"r²SCAN": 5.39, "PBEsol": 6.65, "RPBE": 5.01, "optB86b-vdW": 6.25}}, "lowest of these routes": {"r²SCAN": "by Hf vacancies", "PBEsol": "by Hf vacancies", "RPBE": "by Hf vacancies", "optB86b-vdW": "by Hf vacancies"}}, "N-rich (where Hf vacancies cost nothing)": {"lowest of these sites": {"r²SCAN": "Hf site", "PBEsol": "Hf site", "RPBE": "Hf site", "optB86b-vdW": "Hf site"}, "each route's highest saddle over the guest on its lowest site, or in a pair with a vacancy where that lies lower, eV": {"as an interstitial": {"r²SCAN": 13.12, "PBEsol": 14.05, "RPBE": 12.37, "optB86b-vdW": 13.54}, "by Hf vacancies": {"r²SCAN": 4.6, "PBEsol": 4.84, "RPBE": 4.34, "optB86b-vdW": 4.68}}, "such a pair's depth under the lowest site, with its vacancy paid for and with no clusters, eV": {"on Hf sites": {"r²SCAN": 0.09, "PBEsol": 0.09, "RPBE": 0.09, "optB86b-vdW": 0.09}}, "lowest of these routes": {"r²SCAN": "by Hf vacancies", "PBEsol": "by Hf vacancies", "RPBE": "by Hf vacancies", "optB86b-vdW": "by Hf vacancies"}}}, "run_times": ["r²SCAN relaxation of the perfect supercell, in our DFT code (128 atoms): 129 s on 16 vCPUs (AMD EPYC).", "r²SCAN single points at the full cutoff, on the fine mesh with a search for lower electronic states, and on the coarse mesh, in our DFT code, 3 runs (128 to 129 atoms): 49 to 73 s each on one H100.", "single points in PBEsol, RPBE, optB86b-vdW, in our DFT code, 3 runs (128 to 129 atoms): 206 to 3,337 s each on 8 vCPUs (AMD EPYC, Intel Xeon).", "relaxations of a reference crystal or molecule in each functional, in our DFT code, 8 runs (1 to 2 atoms): 5 to 22 s each on 8 vCPUs (AMD EPYC).", "a search for single sites' forms with the learned potential PET-OMat-S 1.0, which only proposes structures (128 atoms): 80 s on 4 vCPUs (AMD EPYC).", "r²SCAN relaxations of one site, in our DFT code (128 atoms): 398 s on 8 vCPUs (AMD EPYC).", "r²SCAN single points at the full cutoff, on the fine mesh with a search for lower electronic states, and on the coarse mesh, in our DFT code, 2 runs (128 to 129 atoms): 799 to 834 s each on 32 vCPUs (Intel Xeon).", "a search for forms and paths with the learned potential PET-OMat-S 1.0, which only proposes structures (129 atoms): 598 s on 8 vCPUs (AMD EPYC).", "a stretch of the search for the lowest path, which is many r²SCAN relaxations and elastic bands, in our DFT code, 3 runs (129 atoms): 1 to 3,670 s each on 16 vCPUs (AMD EPYC, Intel Xeon)."]}